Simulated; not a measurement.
{"formula": "HfIrCuSn", "space_group": "F-43m", "property": "band gap under pressure", "method": {"name": "r²SCAN, from cells of slightly less and more volume with the shape and atoms relaxed, at 0 K", "program": "dft", "known_error": "In our tests of r²SCAN on nine mostly stiff crystals without moments, the gap's dE/d ln V was on average 1.0 eV from the measured one and its dE/dP 7 meV per GPa, though a soft crystal's error per GPa can be many times that."}, "notes": ["The slopes leave out spin–orbit coupling, which can change them.", "The remaining notes are on the crystal's structure and ground state.", "In an intermetallic compound, boride, carbide or silicide of a transition metal, the gap in r²SCAN can be too wide as well as too narrow."], "caution": "Some of these results are doubtful; see the notes after them.", "structure": {"cell": {"a": 6.436}, "sites": [["Hf", "4a", 0, 0, 0], ["Ir", "4c", 0.25, 0.25, 0.25], ["Cu", "4d", 0.75, 0.75, 0.75], ["Sn", "4b", 0.5, 0.5, 0.5]], "relaxed_in": "r²SCAN", "starting_structure": "a calculated one from the Open Quantum Materials Database"}, "values": {"gap_slope_with_pressure_meV_per_GPa": 5.5, "gap_slope_with_log_volume_eV": -1.0, "least_direct_gap_slope_with_log_volume_eV": -2.71, "hydrostatic_bulk_modulus_GPa": 181}, "ground_state": {"method": "r²SCAN", "program": "dft", "energy_above_hull_meV_per_atom": 103, "band_gap_eV": 0.23, "band_gap_with_spin_orbit_eV": 0.28, "magnetic_order": "none"}, "notes_on_the_results": {"notes": ["With 1% less and more volume (steps of 0.01 in ln V), and the shape and atoms relaxed, the pressure changes by +1.85 and −1.77 GPa, which is a bulk modulus of 181 GPa.", "The r²SCAN gap changes by +10 meV when squeezed and by −10 meV when stretched, so dE/d ln V is −1.00 eV and dE/dP is 5.5 meV per GPa.", "The least direct gap changes by +27 meV when squeezed and by −27 meV when stretched, so its dE/d ln V is −2.71 eV and its dE/dP is 14.9 meV per GPa.", "In this method a strain lowers the structure's energy, so it is mechanically unstable, and these results are for it with its symmetry kept.", "A slope of under 1 eV in the volume is within the method's error, so even its sign is unsure."]}, "run_times": {"this_property": ["r²SCAN relaxation in a fixed cell, 3 runs (4 atoms, 8×8×8 k-mesh, 1 step): 9 to 11 s each on 4 vCPUs (Intel Xeon), summing to 31 s.", "r²SCAN single point with band energies, 3 runs (4 atoms, 7×7×7 k-mesh, bands at 74 k-points): 10 to 12 s each on 4 vCPUs (Intel Xeon), summing to 32 s.", "Together these used 4.2 vCPU-minutes."]}}